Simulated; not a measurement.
{"what": "One Ar atom of 25 eV hits TiN(111), with a full layer of O in the places of the next N, and H on one O in three, along the normal, as an ion from a plasma would", "aimed_at": "point 1 of an evenly scattered sequence", "series": "Other records change one of the energy, the projectile, the angle, the aim and the surface.", "method": "Born–Oppenheimer dynamics on r²SCAN forces from plane-wave PAW DFT in VASP, at a cutoff of 400 eV, with the PAW files Ti_sv_GW, N_GW_new, O_GW_new, H_GW and Ar_GW, the Γ point, Gaussian smearing of 0.2 eV and no dipole correction. Our script moved the atoms by velocity Verlet, with a varying time step. The slab was relaxed in r²SCAN, to forces of 0.01 eV/Å, and starts at rest, with no thermal or zero-point motion. The Ar arrives as a neutral atom with 25 eV far from the surface, and stands for an ion that has been neutralised on its way in. The atoms at the slab's back are on weak springs, with friction and a mass of at least 16 daltons, so that they take up the shock as a deep solid would. Atoms over 5.1 Å to the side of the first contact have a weaker friction, which takes up what would have spread sideways, unless the projectile has touched them or they're off their sites. Spin-polarised states are tried as atoms come loose, but only for H and for those with two or more unpaired electrons when free, and not always for fast ones, which can be taken out from 1 Å beyond a bond's length. If a trial's state is lower, and the atom or group that gains the moment is loose, that gets the difference back as motion, having been pulled back by too high a state. Otherwise the difference is lost. Whatever comes clear of the slab is taken out of the cell, and its energy is corrected for the rest of its way by calculating it and the slab apart. The run ends 60 fs after the last atom had 1 eV or was on its way out, or at a limit of time or steps. It goes on for up to 510 fs after the hardest collision while a halogen, or a projectile heavier than He, is driven in and most of the energy is potential, since it may then rebound. If a bond has changed, an atom other than H is over 2 Å from its place, or the slab has gained or lost an atom, it's then relaxed with its back held, which is a sudden quench.", "surface": "The slab was cut from the bulk crystal, with 7 atomic layers, of which 4 are Ti. The lowest 3 are held at the bulk's places. A held layer of O covers its back. The full, ordered layer is an idealised ending. For this impact it was repeated sideways, to 1.75 times the area. The cell is Ti₈₄N₆₃O₄₂H₇, over 162 Å², and 10.3 Å thick. Here only 63 atoms count as its back, and the rest are free.", "known_errors": "This is one trajectory, and no yield or mean. The first collision changes smoothly with the aim and the energy, but what leaves and what damage stays can change wholly with a shift of a few tenths of an Å, as a real surface's vibrations would bring. The surface is undamaged, where one under a plasma is soon disordered. The electrons stay in their ground state, so an ion's neutralisation energy and any heating of the electrons are left out. Along the part of its path that lies no more than 1 Å outside the slab, Lindhard and Scharff's formula puts the projectile's loss to them at 1.6 eV (6% of its energy), which is only a rough guide for so slow an atom. The usual cells' sizes and frictions were tested with the learned potential NEP89 and a ZBL repulsion, on 780 impacts of Ar at 25 to 75 eV on 13 surfaces, against cells of about 800 to 1,500 atoms, which for the amorphous ones were wider but no deeper. The projectile's fate was the same in 97%, and the energy that it kept differed by a mean 0.4% of the impact's. Where either cell lost an atom off its top, both lost as many in about 70%. The counts of broken bonds differed by 28% of their mean. This sort of impact hasn't been checked against measurements.", "depths": "Depths count down from the host's top, which is the highest atom of its own elements in the slab at rest, outside any loose molecule, and are negative above that. Bonds are judged by distance.", "first_atoms_near_the_line_of_flight_in_r²SCAN": [{"atom": "H", "depth_Å": -2.1, "off_the_line_by_Å": 1.47, "bonded_to": "1 O", "its_shortest_bond_Å": 0.97, "Bader_charge_e": 0.72}, {"atom": "O", "depth_Å": -1.13, "off_the_line_by_Å": 1.47, "bonded_to": "3 Ti and 1 H", "its_shortest_bond_Å": 0.97, "Bader_charge_e": -1.42}, {"atom": "O", "depth_Å": -1.02, "off_the_line_by_Å": 1.51, "bonded_to": "3 Ti", "its_shortest_bond_Å": 1.97, "Bader_charge_e": -1.2}, {"atom": "Ti", "depth_Å": 0.0, "off_the_line_by_Å": 0.92, "bonded_to": "3 N and 3 O", "its_shortest_bond_Å": 1.97, "Bader_charge_e": 1.97}], "outcome_in_r²SCAN": "The Ar is reflected, and keeps 3.30 eV (13.2% of its energy). Nothing else leaves within 386 fs. No bond is left broken or new.", "the_trajectory_in_r²SCAN": {"fs": 386, "steps": 273, "the_projectile's_greatest_depth_Å": -1.16, "its_closest_approaches_Å": {"H": 1.72, "N": 2.46, "O": 1.86, "Ti": 1.77}, "what_came_clear": [{"what": "Ar", "through": "the top", "clear_after_fs": 187, "kinetic_energy_far_away_eV": 3.3, "degrees_from_the_normal": 20, "turned_by_degrees": 160, "cost_of_the_rest_of_its_way_when_taken_out_eV": 0.02}], "greatest_kinetic_energy_of_one_of_the_slab's_atoms_eV": {"Ti": {"in_the_trajectory": 4.75, "from_a_head-on_collision_of_two_free_atoms": 24.8}, "N": {"in_the_trajectory": 0.67, "from_a_head-on_collision_of_two_free_atoms": 19.22}, "O": {"in_the_trajectory": 2.34, "from_a_head-on_collision_of_two_free_atoms": 20.42}, "H": {"in_the_trajectory": 0.93, "from_a_head-on_collision_of_two_free_atoms": 2.4}}, "where_the_energy_is_at_the_end_eV": {"the_motion_of_all_that_left": 3.3, "the_motion_of_all_that_stayed": 4.8, "potential_energy": 6.3, "taken_up_by_friction": 10.2, "lost_by_the_total's_error": 0.39}, "some_steps": {"columns": ["fs", "the projectile's depth, Å", "its kinetic energy, eV", "its nearest atom, Å", "the slab's kinetic energy, eV", "the potential energy, eV"], "rows": [[1.2, -4.67, 25.02, "H 2.96", 0.0, -0.03], [7.1, -4.02, 25.01, "H 2.42", 0.0, -0.03], [13.0, -3.37, 24.64, "H 1.95", 0.0, 0.33], [19.0, -2.73, 22.45, "H 1.72", 0.19, 2.34], [26.4, -2.02, 15.14, "O 1.89", 2.31, 7.56], [36.6, -1.35, 3.66, "Ti 1.77", 5.86, 15.53], [62.1, -1.26, 0.77, "O 2.31", 6.23, 18.01], [108.6, -2.45, 2.62, "O 2.67", 7.17, 14.2], [125.1, -3.03, 3.01, "O 2.89", 9.46, 10.95], [141.6, -3.63, 3.19, "O 2.94", 8.59, 11.05], [173.4, -4.82, 3.33, "H 2.91", 8.73, 9.59], [213.9, null, null, null, 7.43, 9.65], [377.4, null, null, null, 4.94, 6.41]]}}, "the_hardest_collision": {"about": "The step with the greatest force on the projectile, before anything had left. Its potential energy counts from the slab at rest and the projectile far away, and is a single point in each method on r²SCAN's structures. ", "fs": 36.6, "depth_Å": -1.35, "nearest_atom": "Ti", "distance_Å": 1.77, "r²SCAN_force_eV_per_Å": 23.9, "the_projectile's_kinetic_energy_eV": 3.66, "potential_energy_eV": {"r²SCAN": 15.54, "r²SCAN+rVV10": 15.29, "PBEsol": 14.54, "RPBE": 16.57}, "the_methods'_spread": "2.03 eV, which is 8% of the impact's energy"}, "starting_structure": {"about": "36 atoms at and beneath the first contact, relaxed in r²SCAN. All places are in Cartesian Å, with x and y from the aim, and z from the host's top. The line of flight crosses x = y = 0 at z = 4.09.", "cell": [[-12.934, 4.481, 0.0], [-10.347, -8.961, 0.0], [0.0, 0.0, 24.3]], "atoms": ["H 0.02 1.47 2.10", "H -2.57 -3.01 2.10", "H 2.61 -3.01 2.10", "O 0.02 1.47 1.13", "O -2.57 -3.01 1.13", "O 2.60 -3.01 1.13", "O 0.02 -1.51 1.02", "O -2.57 -0.02 1.02", "O 2.60 -0.02 1.02", "O -2.57 2.97 1.02", "O 2.60 2.97 1.02", "O 0.02 4.46 1.02", "Ti 0.92 -0.09 0.00", "Ti -1.67 -1.44 0.00", "Ti -1.79 1.47 0.00", "Ti 0.80 -3.01 0.00", "Ti 0.92 3.04 0.00", "Ti 3.39 1.47 0.00", "Ti 3.51 -1.44 0.00", "Ti -4.25 -0.09 0.00", "N -0.84 -0.01 -1.20", "N 1.73 1.47 -1.20", "N 1.75 -1.52 -1.20", "N -0.84 2.96 -1.20", "N -0.86 -3.01 -1.20", "N -3.44 1.47 -1.20", "N -3.43 -1.52 -1.20", "N 4.34 -0.01 -1.20", "Ti 0.02 1.47 -2.40", "Ti 0.02 -1.51 -2.42", "Ti -2.57 2.97 -2.42", "Ti -2.57 -0.02 -2.42", "Ti 2.61 -0.02 -2.42", "N 0.88 -0.02 -3.66", "N -1.70 1.47 -3.66", "N -1.71 -1.52 -3.66"]}, "run_times": ["r²SCAN relaxation in VASP (196 atoms): 7,268 s on 32 vCPUs (Intel Xeon).", "single points of a free atom or molecule in VASP, in several spin states (r²SCAN) (1 atoms): 32 s on 16 vCPUs (AMD EPYC).", "a leg of a r²SCAN trajectory in VASP, 8 runs (197 atoms): 9,130 to 12,358 s each on 32 vCPUs (AMD EPYC).", "single points in VASP (r²SCAN, r²SCAN+rVV10, PBEsol, RPBE), 2 runs (196 to 197 atoms): 2,400 to 2,412 s each on 32 vCPUs (AMD EPYC, Intel Xeon).", "single points of a free atom or molecule in VASP, in several spin states (r²SCAN, r²SCAN+rVV10, PBEsol, RPBE) (1 atoms): 54 s on 16 vCPUs (AMD EPYC).", "r²SCAN relaxation in VASP, after an impact (196 atoms): 7,701 s on 32 vCPUs (AMD EPYC).", "r²SCAN single point in VASP, with Bader's charges by critic2 (196 atoms): 496 s on 32 vCPUs (AMD EPYC)."]}